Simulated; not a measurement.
{"formula": "FeAsSe", "space_group": "P2_1/c", "property": "orbital make-up of the electronic states", "method": {"name": "r²SCAN, with Löwdin's projections of the states", "program": "our DFT code", "known_error": "In our tests on 61 crystals, our DFT code and VASP agreed within 0.05 eV on a centre and 1 point on a share nine times in ten, but another choice of orbitals often changes a share by 10 to 60% of itself, and typically moves a centre by 0.1 eV, or by 0.3 for an early metal's d and 0.7 for a metal's p."}, "notes": ["Our DFT code projects the states on free atoms' orbitals, made orthogonal by Löwdin's method, and our own script averages over energy, so counts and shares are approximate.", "A shell's centre is the mean energy of the middle 80% of its filled states, over all its element's atoms, and its marks are the means around their 10% and 90% points. Its count includes its share of the bonds, so a formally empty shell has one too.", "Energies are from the valence-band top, and states are counted down to −12 eV, or −17 for As 4s, As 4p and Se 4p. A shell may have gaps between its marks, so its centre is a mean and needn't be a level. Weight in a distant band can pull a mark far out, and the centre too.", "The shares of the highest filled and the lowest empty state are means over any states that are degenerate with them. Those within 0.3 eV can differ, since a flatter band nearby can outweigh that state.", "The rest of the states lies in shells that aren't named, such as most elements' outer s, or in no orbital, as between the atoms. Most metals' empty p shells aren't projected on, so their neighbours' counts and shares take in part of that weight.", "These states are calculated without spin–orbit coupling, which would split Se 4p."], "values": {"filled_shells": {"Fe 3d": {"electrons_per_atom": 7.0, "centre_eV": -1.4, "lower_mark_eV": -4.0, "upper_mark_eV": -0.4}, "As 4s": {"electrons_per_atom": 1.7, "centre_eV": -10.64, "lower_mark_eV": -13.0, "upper_mark_eV": -6.1}, "As 4p": {"electrons_per_atom": 3.4, "centre_eV": -3.27, "lower_mark_eV": -7.6, "upper_mark_eV": -0.9}, "Se 4p": {"electrons_per_atom": 4.2, "centre_eV": -4.33, "lower_mark_eV": -7.2, "upper_mark_eV": -1.7}}, "shares_within_0.3_eV_of_the_valence_band_top_percent": {"Fe 3d": 82, "As 4p": 9, "Se 4p": 6, "the rest": 3}, "shares_within_0.3_eV_of_the_conduction_band_bottom_percent": {"Fe 3d": 74, "Se 4p": 18, "As 4p": 5, "As 4s": 1, "the rest": 2}, "shares_of_the_highest_filled_state_percent": {"Fe 3d": 68, "As 4p": 16, "Se 4p": 11, "the rest": 5}, "shares_of_the_lowest_empty_state_percent": {"Fe 3d": 77, "Se 4p": 18, "As 4p": 3, "the rest": 1}}, "structure": {"cell": {"a": 5.897, "b": 5.838, "c": 5.937, "beta": 112.9}, "sites": [["Fe", "4e", 0.2242, 0.0002, 0.2091], ["As", "4e", 0.3571, 0.6362, 0.123], ["Se", "4e", 0.1558, 0.1313, 0.8218]], "relaxed_in": "r²SCAN", "starting_structure": "a calculated one from the Materials Project"}, "ground_state": {"method": "r²SCAN", "program": "our DFT code", "energy_above_hull_meV_per_atom": 82, "magnetic_order": "none"}, "notes_on_the_results": {"notes": ["The remaining notes are on the crystal's structure and ground state.", "At its size, the gap in r²SCAN is typically 20 to 40% too narrow, by our tests, and can be under half the real one."]}, "run_times": {"this_property": ["Our DFT code, r²SCAN single point with density of states (12 atoms, 180 k-points, 10×10×10 k-mesh for the density of states): 32 s on 16 vCPUs (AMD EPYC)."]}}